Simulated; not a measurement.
{"formula": "Sr3Lu4O9", "space_group": "R32", "property": "dielectric response", "method": {"name": "r²SCAN perturbation theory, at 0 K", "program": "dft", "known_error": "In our tests against measurements, in r²SCAN, electronic permittivities of main-group and closed-shell compounds were typically 4% too high (65 crystals)."}, "notes": ["The indices and the reflectance, at normal incidence, hold well below the gap and above the vibrations, and the polarisability is by Clausius and Mossotti's relation. A single permittivity is a mean over directions, and the single index and the reflectance follow from the mean electronic permittivity. The principal indices are listed lowest first, and the birefringence is their spread.", "Tensors have x along a and y in the plane of a and b, and a Born tensor is that of the atom at its site's listed position, with a row for each direction of the field. An element's sites are numbered in the structure's order.", "The listed frequencies are harmonic, at Γ and transverse, with each degenerate set given once, and a negative one is imaginary. Stability away from Γ wasn't calculated.", "The remaining notes are on the crystal's structure and ground state.", "The gap in r²SCAN is typically 20 to 30% too narrow, by our tests."], "caution": "Some of these results are doubtful; see the notes after them.", "structure": {"cell": {"a": 5.865, "c": 24.673}, "sites": [["Sr", "3a", 0, 0, 0], ["Sr", "6c", 0, 0, 0.4133], ["Lu", "6c", 0, 0, 0.1558], ["Lu", "6c", 0, 0, 0.2816], ["O", "9d", 0.5832, 0, 0], ["O", "18f", 0.0135, 0.4187, 0.4435]], "relaxed_in": "r²SCAN", "starting_structure": "a calculated one from the Open Quantum Materials Database"}, "values": {"static_permittivity": null, "electronic_permittivity": 3.75, "ionic_permittivity": null, "refractive_index": 1.94, "principal_refractive_indices": [1.926, 1.926, 1.96], "birefringence": 0.034, "reflectance_below_the_gap": 0.102, "electronic_polarisability_Å3_per_formula_unit": 28.0, "static_permittivity_tensor": null, "electronic_permittivity_tensor": [[3.71, 0, 0], [0, 3.71, 0], [0, 0, 3.84]], "born_charges_e": [{"site": "Sr1", "mean": 2.57, "tensor": [[2.71, 0, 0], [0, 2.71, 0], [0, 0, 2.3]]}, {"site": "Sr2", "mean": 2.46, "tensor": [[2.58, -0.02, 0], [0.02, 2.58, 0], [0, 0, 2.23]]}, {"site": "Lu1", "mean": 3.25, "tensor": [[3.09, -0.06, 0], [0.06, 3.09, 0], [0, 0, 3.56]]}, {"site": "Lu2", "mean": 3.81, "tensor": [[3.57, -0.15, 0], [0.15, 3.57, 0], [0, 0, 4.29]]}, {"site": "O1", "mean": -2.49, "tensor": [[-2.03, 0, 0], [0, -2.91, -0.57], [0, -0.71, -2.52]]}, {"site": "O2", "mean": -2.36, "tensor": [[-2.53, -0.52, 0.54], [-0.51, -2.06, 0.13], [0.55, 0.05, -2.48]]}], "infrared_active_frequencies_cm-1": [-47, 85, 96, 139, 143, 150, 164, 184, 186, 198, 219, 226, 245, 247, 319, 352, 373, 418, 465, 511, 517, 556, 680], "permittivity_that_each_adds": null, "other_optical_frequencies_cm-1": [113, 138, 202, 265, 314, 401, 630], "highest_polar_longitudinal_frequency_cm-1": 680}, "ground_state": {"method": "r²SCAN", "program": "dft", "energy_above_hull_meV_per_atom": 68, "magnetic_order": "none"}, "notes_on_the_results": {"notes": ["The static permittivity is too unsure to count as a result. A vibration at Γ is imaginary, at 47i cm⁻¹, so in r²SCAN the crystal would distort, unless zero-point motion or heat holds it. The ions' response holds only at a minimum. Moving the atoms along the vibration at 47i cm⁻¹ would lower the space group to R3. From the electrons and the real vibrations alone, the static permittivity would be 14.2 in the plane of a and b and 15.2 along c, with a mean of 14.6. That leaves out a polar vibration that came out imaginary or at zero, so a real crystal's value may be far higher for a field along that vibration's dipole.", "The lowest optical vibration's kinetic energy is 86% Sr, and the highest one's 99% O.", "By site, the lowest vibration's kinetic energy is 86% Sr1.", "The remaining notes are on the crystal's structure and ground state.", "Another structure of this formula, one built by analogy with a form of Ba₃Lu₄O₉, in space group R3, lies 15 meV per atom below the crystal."]}, "run_times": {"this_property": ["r²SCAN DFPT Γ-point phonons, permittivity and Born charges with their ground state (16 atoms, 49 k-points, further k-points of its own for the field's response): 2.4 min on 4 vCPUs (Intel Xeon 6975P-C)."]}}